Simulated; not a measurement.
{"formula": "TlSnSbBr6", "space_group": "P4_2nm", "property": "relaxed structure and formation energy", "method": {"name": "r²SCAN+rVV10", "program": "our DFT code"}, "notes": ["A learned potential took the relaxation's first steps, and DFT finished it. No distortion of lower symmetry was looked for, except any that an order of spins or orbitals brings, so the crystal may be unstable against one.", "The values with spin–orbit coupling rest on a further run, with no atom moved. All the others leave it out. In our tests on six compounds, our DFT code and VASP differed by 0.01 eV per atom on average in the coupling's effect on the formation energy.", "The hull is built from a list of measured and predicted phases of these elements, in the same method. Most of those were relaxed by a learned potential and then loosely by DFT, which in a few left the potential's cell as it was.", "Without spin–orbit coupling, which lowers free atoms of Tl, Pb, Bi and Po, the cohesive energy is too high.", "A label such as Br1 counts that element's sites, in the structure's order.", "Our list of phases has no other structure of this formula, so none was compared.", "Without spin–orbit coupling, the gap in r²SCAN+rVV10 of a halide of Tl or Pb is typically about 10% too narrow.", "With spin–orbit coupling a gap in r²SCAN+rVV10 is usually too narrow, so it needn't be nearer the real one than the gap without."], "values": {"formation_energy_eV_per_atom": -0.719, "energy_above_hull_meV_per_atom": 81, "cohesive_energy_eV_per_atom": 2.66, "band_gap_eV": 1.58, "gap_is_direct": false, "least_direct_gap_eV": 1.89, "density_g_per_cm3": 4.63, "volume_Å3_per_atom": 36.82, "magnetic_order": "none", "formation_energy_with_spin_orbit_eV_per_atom": -0.692, "band_gap_with_spin_orbit_eV": 1.34, "least_direct_gap_with_spin_orbit_eV": 1.62, "dimensions_of_bonding": 3, "is_polar": true, "nearest_neighbours_Å": {"Sb–Br": 2.78, "Sn–Br": 2.9, "Tl–Br": 3.22}, "neighbours": {"Tl": "6 Br (2 at 3.22 and 4 at 3.23 Å) [TlBr₆ octahedron, angles 83 to 93°]", "Sn": "6 Br (2 at 2.90, 2 at 2.95 and 2 at 3.01 Å) [SnBr₆ octahedron, angles 80 to 100°]", "Sb": "6 Br (2 at 2.78, 2 at 2.82 and 2 at 2.83 Å) [SbBr₆ octahedron, angles 82 to 98°]", "Br1": "1 Sb at 2.82 Å, 1 Sn at 2.90 Å and 1 Tl at 3.23 Å", "Br2": "1 Sb at 2.83 Å, 1 Sn at 2.95 Å and 1 Tl at 3.23 Å", "Br3": "1 Sb at 2.78 Å, 1 Sn at 3.01 Å and 1 Tl at 3.22 Å"}, "lowest_mixture_of_other_formulas": [{"formula": "TlSn2Br5", "space_group": "I4/mcm", "share_of_atoms": 0.444, "formation_energy_eV_per_atom": -0.884, "structure_is_from": "the Materials Project"}, {"formula": "SbBr3", "space_group": "Pnma", "share_of_atoms": 0.296, "formation_energy_eV_per_atom": -0.663, "structure_is_from": "the Materials Project"}, {"formula": "Tl3Sb2Br9", "space_group": "P2_1/c", "share_of_atoms": 0.259, "formation_energy_eV_per_atom": -0.811, "structure_is_by_analogy": true}], "energy_above_that_mixture_meV_per_atom": 81}, "structure": {"cell": {"a": 7.191, "c": 12.819}, "sites": [["Tl", "2a", 0, 0, 0], ["Sn", "2a", 0, 0, 0.3264], ["Sb", "2a", 0, 0, 0.6662], ["Br", "4c", 0.1827, 0.1827, 0.5006], ["Br", "4c", 0.2101, 0.2101, 0.8113], ["Br", "4c", 0.2267, 0.2267, 0.1758]], "relaxed_in": "r²SCAN+rVV10", "before_relaxation": {"source": "a calculated one from the Alexandria database", "space_group": "P4_2nm", "cell": {"a": 7.274, "c": 13.252}, "sites": [["Tl", "2a", 0, 0, 0], ["Sn", "2a", 0, 0, 0.3289], ["Sb", "2a", 0, 0, 0.6672], ["Br", "4c", 0.1789, 0.1789, 0.5028], ["Br", "4c", 0.2077, 0.2077, 0.8099], ["Br", "4c", 0.2257, 0.2257, 0.1782]]}}, "notes_on_the_results": {"notes": ["Through its 6 Br, Tl shares edges with 1 Sn and 1 Sb, and corners with 4 Sn and 4 Sb. Through its 6 Br, Sn shares edges with 1 Tl and 1 Sb, and corners with 4 Tl and 4 Sb. Through its 6 Br, Sb shares edges with 1 Tl and 1 Sn, and corners with 4 Tl and 4 Sn.", "The formation energy is relative to hcp Tl, grey Sn, rhombohedral Sb and solid Br₂.", "No moments survive from a start with parallel spins.", "The band gap is indirect, from Z to R. The least direct gap lies at Γ."], "on_the_method": {"known_error": "On compounds with a large volume per atom in our tests, it missed measured formation enthalpies by 0.06 eV per atom and volumes by 1.7% on average. Its competing phases and elements may have used any of our builds. Put on one zero, their energies agreed within 0.13 meV per atom in nine of ten, but about one magnetic run in fifty ended in another state."}}, "run_times": {"relaxation_and_ground_state": ["The learned potential PET-MAD, first guess at the structure, which DFT may not use (18 atoms): 11 s on 4 vCPUs (Intel Xeon).", "Our DFT code, r²SCAN+rVV10 single point, 2 runs (18 atoms): 11 s (8 k-points) and 28 s (16 k-points, spin-polarised) on 4 vCPUs (Intel Xeon).", "Our DFT code, r²SCAN+rVV10 relaxation, 2 runs (18 atoms): 19 s (16 k-points, 7 steps) and 19 s (64 k-points, 2 steps) on 16 vCPUs (Intel Xeon).", "Our DFT code, r²SCAN+rVV10 single point with band energies, 2 runs (18 atoms, 16 k-points): 17 s (bands at 29 k-points) and 20 s (bands at 24 k-points) on 16 vCPUs (Intel Xeon).", "Our DFT code, r²SCAN+rVV10 single point with band energies, 2 runs (18 atoms, 16 k-points): 18 s (bands at 5 k-points) and 23 s (bands at 7 k-points) on 4 vCPUs (Intel Xeon).", "Our DFT code, r²SCAN+rVV10+SOC single point with band energies, 2 runs (18 atoms, 8 k-points): 29 s (bands at 11 k-points) and 29 s (with a search for the band edges over many further k-points) on 16 vCPUs (Intel Xeon).", "Together these used 42 vCPU-minutes."]}}